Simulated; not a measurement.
{"title": "K dissolved in WSi₂", "series": ["Guests in WSi₂, on the Si site", "Guests in WSi₂, on the W site", "K in silicides, on a metal's site", "K in silicides, on a non-metal's site"], "method": "Plane-wave PAW DFT in our DFT code, in a neutral periodic cell of the ideal crystal, of fixed size, at 0 K, with no zero-point energy or spin–orbit coupling. The learned potential PET-OMat-S 1.0 proposed starting structures, and gives none of the values. r²SCAN relaxed them with quicker settings: a 2×2×2 k-mesh, a smearing of 0.2 eV, coarser grids, larger cores for a host's late metals, and plane waves that fade out around 390 eV. r²SCAN's energies are single points at those structures, on a 5×5×5 mesh (interpolated from a coarser one) with that cutoff at 390 eV and a search for lower electronic and magnetic states, and are extrapolated from a smearing of 0.1 eV to none. PBEsol, RPBE and optB86b-vdW gave single points on the coarse mesh, with spin only where r²SCAN has moments and with those structures stretched to each one's own lattice, and take r²SCAN's correction for the mesh.", "definitions": "A solution energy is that of putting one guest atom in the crystal, and is positive where that costs energy. The guest comes from body-centred cubic K. A removed host atom goes to a reservoir at either of two limits. Each is where the host meets that pure element (body-centred cubic W; diamond-cubic Si) or, if that comes first, where the other element's vacancies cost nothing. Each method has its own limits, which are named as in r²SCAN. These are outer bounds, which ignore antisites, the host's other compounds and any that the guest would form. A relaxation volume is by how much the defect would swell the crystal at a fixed shape (which the bulk modulus also assumes), from the cell's pressure. The strain energy is roughly what that swelling would take off the solution energy, and hasn't been taken off. A route's highest saddle includes the making of any vacancy, and so is its activation energy in equilibrium, along its easiest direction. Routes and sites that aren't listed aren't compared, and may be lower.", "known_errors": "These solution energies haven't been checked against measurements. In compounds, activation energies were on average 51% off the measured ones, and 9 of 10 were too high. That misses our mark for the values. In tests, a final mesh 1.6 times as dense moved 9 solution energies by 0.03 eV on average (0.9% of their size, and 0.06 eV at most). Cells of twice the size moved 15 solution energies by 0.05 eV on average (1.4% of their size, and 0.19 eV at most). VASP in our DFT code's place moved 9 solution energies by 0.01 eV on average (0.3% of their size, and 0.03 eV at most).", "doubts": ["Some of these results are doubtful; see the notes after them."], "host": {"name": "WSi₂", "structure": "tetragonal MoSi₂ type", "space_group": "I4/mmm (139)", "r²SCAN lattice constants, Å": [3.212, 3.212, 7.804], "r²SCAN bulk modulus, GPa": 234, "supercell": "192 sites, at least 15.03 Å from their images", "formation energy, eV per atom": {"r²SCAN": -0.31, "PBEsol": -0.45, "RPBE": -0.3, "optB86b-vdW": -0.31}, "r²SCAN mean Bader charges, e": {"W": 0.09, "Si": -0.04}, "r²SCAN chemical potentials, in eV from the pure elements'": {"W-rich": {"W": 0.0, "Si": -0.47}, "Si-rich": {"W": -0.94, "Si": 0.0}}}, "sites": {"on the W site": {"solution energy, eV": {"against pure W": {"r²SCAN": 8.39, "PBEsol": 7.7, "RPBE": 7.89, "optB86b-vdW": 7.31}, "W-rich": {"r²SCAN": 8.39, "PBEsol": 7.7, "RPBE": 7.89, "optB86b-vdW": 7.31}, "Si-rich": {"r²SCAN": 7.45, "PBEsol": 6.36, "RPBE": 6.98, "optB86b-vdW": 6.39}}, "agreement": "r²SCAN, PBEsol, RPBE and optB86b-vdW put its value against pure W from 7.31 to 8.39 eV, a spread of 13% of r²SCAN's value.", "in r²SCAN": {"guest's nearest atoms' distances, Å": {"Si": [2.72, 2.72, 2.73, 2.73, 2.73, 2.73, 2.73, 2.73, 2.73, 2.73], "W": [3.22, 3.23, 3.23, 3.24]}, "guest's Bader charge, e": 0.43, "guest's Bader volume, Å³": 11.7, "guest's moment, μB": 0.0, "relaxation volume, Å³": 15.5, "those distances in the perfect crystal, Å": {"Si": [2.61, 2.61, 2.61, 2.61, 2.61, 2.61, 2.61, 2.61, 2.61, 2.61], "W": [3.21, 3.21, 3.21, 3.21]}, "guest's distance from the site, Å": 0.01, "largest move of a host atom, Å": 0.13, "strain energy of the fixed cell, eV": 0.07, "atoms around the guest (x y z from it, Å)": "Si 0.01 0.00 2.72; Si 0.01 0.00 -2.72; Si -1.69 -1.69 -1.31; Si -1.69 -1.70 1.31; Si -1.69 1.70 1.31; Si -1.69 1.70 -1.31; Si 1.70 -1.69 1.31; Si 1.70 -1.69 -1.31; Si 1.70 1.69 1.31; Si 1.70 1.69 -1.31; W -3.22 0.00 0.00; W 0.01 -3.23 0.00; W 0.01 3.23 0.00; W 3.24 0.00 0.00"}}, "on the Si site": {"solution energy, eV": {"against pure Si": {"r²SCAN": 7.05, "PBEsol": 6.95, "RPBE": 7.11, "optB86b-vdW": 6.45}, "W-rich": {"r²SCAN": 6.58, "PBEsol": 6.28, "RPBE": 6.66, "optB86b-vdW": 5.99}, "Si-rich": {"r²SCAN": 7.05, "PBEsol": 6.95, "RPBE": 7.11, "optB86b-vdW": 6.45}}, "agreement": "r²SCAN, PBEsol, RPBE and optB86b-vdW put its value against pure Si from 6.45 to 7.11 eV, a spread of 9% of r²SCAN's value.", "in r²SCAN": {"guest's nearest atoms' distances, Å": {"W": [2.47, 2.9, 2.9, 2.9, 2.9], "Si": [2.69, 2.69, 2.69, 2.69, 2.84, 3.17, 3.17, 3.17, 3.17]}, "guest's Bader charge, e": 0.44, "guest's Bader volume, Å³": 11.7, "guest's moment, μB": 0.0, "relaxation volume, Å³": 12.8, "those distances in the perfect crystal, Å": {"Si": [2.58, 2.63, 2.63, 2.63, 2.63, 3.21, 3.21, 3.21, 3.21], "W": [2.61, 2.61, 2.61, 2.61, 2.61]}, "guest's distance from the site, Å": 0.3, "largest move of a host atom, Å": 0.2, "strain energy of the fixed cell, eV": 0.05, "atoms around the guest (x y z from it, Å)": "W 0.00 0.00 -2.47; Si -1.75 -1.75 -1.06; Si -1.75 1.75 -1.06; Si 1.75 -1.75 -1.06; Si 1.75 1.75 -1.06; Si 0.00 0.00 2.84; W -1.68 1.68 1.65; W -1.68 -1.68 1.65; W 1.68 -1.68 1.65; W 1.68 1.68 1.65; Si -3.15 0.00 0.32; Si 0.00 -3.15 0.32; Si 0.00 3.15 0.32; Si 3.15 0.00 0.32"}}}, "compared": {"W-rich": {"lowest of these sites": {"r²SCAN": "Si site", "PBEsol": "Si site", "RPBE": "Si site", "optB86b-vdW": "Si site"}, "each route's highest saddle over the guest on its lowest site, eV": {"by Si vacancies": {"PBEsol": 1.95, "RPBE": 1.65, "optB86b-vdW": 1.79}}}, "Si-rich": {"lowest of these sites": {"r²SCAN": "Si site", "PBEsol": "W site", "RPBE": "W site", "optB86b-vdW": "W site"}, "each route's highest saddle over the guest on its lowest site, eV": {"by Si vacancies": {"PBEsol": 3.2, "RPBE": 2.24, "optB86b-vdW": 2.31}}}}, "notes_on_the_results": {"doubts": ["The route by Si vacancies has doubts, which its own record lists."]}, "run_times": ["r²SCAN relaxation of the perfect supercell, in our DFT code (192 atoms): 130 s on 16 vCPUs (AMD EPYC).", "r²SCAN single points at the full cutoff, on the fine mesh with a search for lower electronic states, and on the coarse mesh, in our DFT code (192 atoms): 956 s on 32 vCPUs (AMD EPYC).", "single points in PBEsol, RPBE, optB86b-vdW, in our DFT code (192 atoms): 189 s on 8 vCPUs (AMD EPYC).", "relaxations of a reference crystal or molecule in each functional, in our DFT code, 8 runs (1 to 8 atoms): 4 to 53 s each on 8 vCPUs (AMD EPYC).", "a search for single sites' forms with the learned potential PET-OMat-S 1.0, which only proposes structures, 2 runs (192 atoms): 49 to 73 s each on 4 vCPUs (AMD EPYC, Intel Xeon).", "r²SCAN relaxations of one site, in our DFT code, 2 runs (192 atoms): 171 to 178 s each on 8 vCPUs (AMD EPYC 9755).", "r²SCAN single points at the full cutoff, on the fine mesh with a search for lower electronic states, and on the coarse mesh, in our DFT code, 2 runs (192 atoms): 45 to 50 s each on one H100.", "single points in PBEsol, RPBE, optB86b-vdW, in our DFT code, 2 runs (192 atoms): 13 to 17 s each on one H100."]}